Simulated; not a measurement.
{"formula": "Zr2FeRu", "space_group": "Fm-3m", "property": "magnetic ordering temperature, exchange couplings and magnons", "method": {"name": "r²SCAN linear response, with a classical Monte Carlo", "program": "The DFT code and UppASD 6.0.2"}, "notes": ["The spins are turned slightly, with all the electrons free to relax, and the energy is mapped on E = −Σ J e·e over pairs of unit vectors, so a positive J favours parallel spins.", "The model leaves out anisotropy, which can hold a collinear order against a small gain.", "The Curie–Weiss temperature is much rougher than an ordering temperature, and can have the wrong sign where couplings compete.", "A coupling's neighbours are the number of such pairs that an atom of its first site has, on average.", "The remaining notes are on the crystal's structure and ground state.", "r²SCAN puts the magnetic metals Cr, Fe and Co too low in energy beside many of their compounds, so one that has been made can seem unstable, most of all where that element is among its competing phases.", "r²SCAN can give a metal moments that are too large, or that the real one lacks, and can choose the wrong order."], "caution": "Some of these results are doubtful; see the notes after them.", "structure": {"cell": {"a": 6.457}, "sites": [["Zr", "8c", 0.25, 0.25, 0.25], ["Fe", "4a", 0, 0, 0], ["Ru", "4b", 0.5, 0.5, 0.5]], "relaxed_in": "r²SCAN", "starting_structure": "a calculated one from the Alexandria database"}, "values": {"neel_temperature_K": null, "mean_field_temperature_K": null, "curie_weiss_temperature_K": 111, "model_keeps_the_order": false, "magnon_bandwidth_meV": null, "mean_spins_by_hirshfeld_partitioning_μB": {"Fe": 1.42}, "chief_couplings": [{"pair": "Fe–Fe", "distance_Å": 4.57, "neighbours": 12, "spins": "67% opposed", "J_meV": -3.1}, {"pair": "Fe–Fe", "distance_Å": 6.46, "neighbours": 6, "spins": "parallel", "J_meV": 13.0}, {"pair": "Fe–Fe", "distance_Å": 7.91, "neighbours": 8, "spins": "parallel", "J_meV": -1.2}, {"pair": "Fe–Fe", "distance_Å": 7.91, "neighbours": 16, "spins": "opposed", "J_meV": -0.5}, {"pair": "Fe–Fe", "distance_Å": 9.13, "neighbours": 8, "spins": "parallel", "J_meV": 1.4}, {"pair": "Fe–Fe", "distance_Å": 9.13, "neighbours": 4, "spins": "parallel", "J_meV": -0.2}, {"pair": "Fe–Fe", "distance_Å": 12.08, "neighbours": 16, "spins": "parallel", "J_meV": -0.21}, {"pair": "Fe–Fe", "distance_Å": 12.08, "neighbours": 16, "spins": "opposed", "J_meV": 0.08}, {"pair": "Fe–Fe", "distance_Å": 12.08, "neighbours": 16, "spins": "opposed", "J_meV": -0.07}, {"pair": "Fe–Fe", "distance_Å": 12.91, "neighbours": 2, "spins": "parallel", "J_meV": -1.2}, {"pair": "Fe–Fe", "distance_Å": 12.91, "neighbours": 4, "spins": "parallel", "J_meV": 0.6}]}, "ground_state": {"method": "r²SCAN", "program": "dft", "energy_above_hull_meV_per_atom": 74, "magnetic_order": "antiferromagnetic"}, "notes_on_the_results": {"notes": ["In this calculation it is a metal. The moment on Ru (0.10 μB) counts as induced, and not as a spin. Induced moments are by Hirshfeld's partitioning. The spins of Fe are given the atoms' own moments, by Hirshfeld's partitioning, since the DFT code's figure for the moment that turns with each is much smaller, or of the other sign. The magnons depend on that choice, and are rough.", "All of one atom's couplings add up to: Fe +92.3 meV. In such a sum each counts as positive where it favours this order. The model fades them out between 12 and 24 Å, and each sum is of the faded ones, though the chief couplings are given whole. Pairs that the crystal's symmetry relates have different couplings in this order, which no Heisenberg model on a rigid lattice would give. One cause may be that the order strains the cell, so that the pairs' lengths differ from those listed by up to 0.05 Å. The couplings are therefore averaged, and then add up to: Fe +111 meV. In the model, parallel spins lie 41 meV per spin above this order, with the structure held.", "In the model this order is stable against every small turn, so no spiral, canting or other order lies lower. That is for the averaged couplings. With those that were calculated, a small turn lowers this order's energy markedly, so a canted state or another order may lie lower.", "In a classical Monte Carlo (UppASD) it orders at 350 K, against 431 K in mean field.", "Magnons, by UppASD's linear spin-wave theory without anisotropy: their band is 254 meV wide, and long waves travel at 64 km/s. The higher magnons would be broadened by the electrons' spin flips.", "Since the couplings that were calculated leave this order far from stable, neither its ordering temperatures nor its magnons count as values.", "The response is on a k-mesh of 864 points, with a smearing of 0.1 eV.", "A metal's distant couplings converge slowly. In our test on 142 metals of up to 16 atoms, by the force theorem, a k-mesh 1.5 times as fine, with the couplings faded out by 36 Å, changed the mean-field temperature by a median 1%. It changed those stiffnesses and magnon speeds that we would give as values by a median 3%, and one in ten by over 14%, and it reversed the order's stability against small turns in 9 of the metals.", "The remaining notes are on the crystal's structure and ground state.", "In its magnetic order, a distortion strains the crystal by up to 0.4%, which is averaged out in the structure that is given."]}, "run_times": {"this_property": ["r²SCAN single point (8 atoms, 108 k-points, spin-polarised, light settings): 12 s on 4 vCPUs (Intel Xeon).", "r²SCAN single point with exchange couplings (8 atoms, 864 k-points, spin-polarised): 7.4 min on 8 vCPUs (Intel Xeon).", "UppASD, classical Heisenberg Monte Carlo temperature scan with the model's ground state and spin waves (2 spins and 886 couplings per cell, supercells of some thousands of spins): 12 min on 2 vCPUs (AMD EPYC).", "Together these used 84 vCPU-minutes."]}}